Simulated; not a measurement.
{"formula": "ZnS", "space_group": "F-43m", "property": "a dopant's or impurity's charge states, levels and formation energy", "of": {"defect": "interstitial Al"}, "series": ["Guests between the atoms in ZnS (F-43m)", "Al between the atoms in different crystals"], "results": {"r²SCAN": {"method": {"name": "r²SCAN supercell at one k-point, searched from several starting structures in PBEsol, with more supplied afterwards, corrected for its size, and set against HSE06's band edges, with the energies of the states that are stable or nearly so from a larger supercell of 128 atoms", "program": "VASP 6.6.1 for the supercells and the alignment of the band edges, and our DFT code for the host's permittivities, gap in HSE06 and competing phases, with our own scripts for the search, the relaxations and the size correction", "known_error": "As it's run here, against 10 measured levels of interstitials (all in Si or Ge), this method was 0.08 eV off on average, or 7% of the gap (18% at worst), where guessing mid-gap is 27% off. Any that it didn't find in the gap (2) count as at its edge. That passed our mark. The tests of the method as it's run here weren't blind: the calculation, and our rules for which values count, were refined after results on those cases had been seen, though nothing was fitted to them. Formation energies were checked only for 8 interstitial 3d metals in Si, and were 0.43 eV (16%) from measured ones on average, and mostly too low.", "formation_energies": "They are VASP's, all lowered by 0.05 eV, which is our DFT code's difference from it on single points at a charge of +3, each with its own elements. That is because VASP's PAW files here are lighter."}, "values": {"host_band_gap_in_HSE06_eV": 3.38, "stable_charges": [3, 1, -1], "transition_levels": [{"charges": "+3/+1", "above_valence_band_eV": 2.12, "below_conduction_band_eV": 1.26}, {"charges": "+1/-1", "above_valence_band_eV": 3.06, "below_conduction_band_eV": 0.32}], "formation_energy_with_fermi_level_at_valence_band_top_eV": {"+3": -2.75, "+2": -0.25, "+1": 1.48, "-1": 7.6}, "formation_energy_with_fermi_level_in_mid_gap_eV": 2.32, "growth_for_these_energies": {"favours_the_defect": "most", "chemical_potentials_from_elements_at_0_K_eV": {"Al": -0.28}, "in_equilibrium_with": ["elemental Zn", "solid ZnAl₂S₄ from the Materials Project"]}, "capture_of_a_carrier": {"charge_before": 1, "captures": "hole", "zero_phonon_line_eV": 1.74, "relaxation_energy_eV": 0.61, "mean_phonon_energy_meV": 40, "huang_rhys_factor": 15.1, "classical_barrier_to_nonradiative_capture_eV": 0.52, "emission_peak_if_radiative_eV": 1.13, "emission_width_at_300_K_eV": 0.46}}, "bader_charges": {"method": "Bader's partition of r²SCAN's density in our DFT code, on VASP's structures and spins, in units of e. They are usually much smaller than formal charges.", "by_the_cell's_charge": {"+3": {"guest": 2.38, "nearest_neighbours": [{"element": "S", "count": 4, "mean_charge": -1.17, "in_the_perfect_crystal": -0.97}]}, "+1": {"guest": 2.28, "nearest_neighbours": [{"element": "Zn", "count": 1, "mean_charge": -0.06, "in_the_perfect_crystal": 0.97}, {"element": "S", "count": 4, "mean_charge": -1.14, "in_the_perfect_crystal": -0.97}]}, "−1": {"guest": 2.19, "nearest_neighbours": [{"element": "Zn", "count": 1, "mean_charge": -0.06, "in_the_perfect_crystal": 0.97}, {"element": "S", "count": 4, "mean_charge": -1.16, "in_the_perfect_crystal": -0.97}]}}}, "second_code": {"method": "Our DFT code repeated the stable states in r²SCAN as single points on VASP's structures and spins, with its own PAW files and its own energies of the elements. It then searched each for a lower electronic state, with the spin free and the atoms held. The structures, the band edges, any change in a larger supercell and any hydrogen-like estimate are taken from the first calculation, so those aren't checked.", "levels_above_valence_band": {"(+3/+1)": {"VASP_eV": 2.12, "dft_eV": 2.13, "difference_as_percent_of_the_gap": 0.4}, "(+1/−1)": {"VASP_eV": 3.06, "dft_eV": 3.07, "difference_as_percent_of_the_gap": 0.3}}, "formation_energy_from_the_elements_in_mid_gap": {"VASP_eV": 2.08, "dft_eV": 2.04, "difference_as_percent": -2.3}, "search_by_charge": {"+3": "It found no state more than 0.05 eV lower.", "+1": "It found no state more than 0.05 eV lower.", "−1": "It found no state more than 0.05 eV lower."}}, "g0w0": {"method": "Our DFT code ran G₀W₀ from r²SCAN, without spin–orbit coupling, on the host's own cell, with a k-mesh of 4×4×4, and on the defect's closed shells, with the supercell's 54 sites and one k-point. A closed shell's quasiparticle gives the level with the atoms held, and our own code corrects that for the cell's size, taking its charge as a point. VASP's energy of the relaxation that follows is added where an electron leaves, and subtracted where one arrives. A level that takes several electrons at once is the mean of its steps. These levels weren't converged in the cell's size or checked against measurements, and a d or f level can depend strongly on the functional from which G₀W₀ starts.", "host's_gap_eV": 3.76, "levels": {"(+1/−1)": {"r²SCAN's_level_as_percent_of_HSE06's_gap": 91, "G₀W₀'s_level_above_its_valence_band_eV": 3.38, "as_percent_of_its_gap": 90, "steps": [{"from_charge": 1, "to_charge": 0, "G₀W₀'s_level_with_the_atoms_held_eV": 4.18, "r²SCAN's_relaxation_energy_eV": 0.31, "change_in_a_larger_supercell_eV": -0.03}, {"from_charge": -1, "to_charge": 0, "G₀W₀'s_level_with_the_atoms_held_eV": 2.38, "r²SCAN's_relaxation_energy_eV": 0.6, "doubt": "Relaxed from its copy nearest the initial structure, the final state lies 0.23 eV higher in this supercell, so the relaxation energy is unsure by at least that difference.", "change_in_a_larger_supercell_eV": -0.06}]}}}}, "HSE06": {"method": {"name": "HSE06 supercell at one k-point, with the atoms relaxed from where r²SCAN left them after a search in PBEsol, and from the structures that were supplied afterwards, and corrected for its size, with r²SCAN's changes of energy in a larger supercell of 128 atoms", "program": "Our DFT code, after the semilocal runs in VASP 6.6.1, with our own scripts for the search, the relaxations and the size correction", "known_error": "As it's run here, against 9 measured levels of interstitials (all in Si or Ge), this method was 0.13 eV off on average, or 12% of the gap (28% at worst), where guessing mid-gap is 26% off. Any that it didn't find in the gap (2) count as at its edge. That missed our pass mark, since it lacked over a fifth of the levels. It gave no value for 1 more. The tests of the method as it's run here weren't blind: the calculation, and our rules for which values count, were refined after results on those cases had been seen, though nothing was fitted to them."}, "values": {"host_band_gap_eV": 3.38, "stable_charges": [3, 1, -1], "transition_levels": [{"charges": "+3/+1", "above_valence_band_eV": 2.23, "below_conduction_band_eV": 1.14}, {"charges": "+1/-1", "above_valence_band_eV": 3.14, "below_conduction_band_eV": 0.24}]}}, "DD-RSH-CAM": {"method": {"name": "DD-RSH-CAM supercell at one k-point, with the atoms relaxed from where r²SCAN left them after a search in PBEsol, and from the structures that were supplied afterwards, and corrected for its size, with r²SCAN's changes of energy in a larger supercell of 128 atoms", "program": "Our DFT code, after the semilocal runs in VASP 6.6.1, with our own scripts for the search, the relaxations and the size correction", "known_error": "As it's run here, against 9 measured levels of interstitials (all in Si or Ge), this method was 0.23 eV off on average, or 20% of the gap (54% at worst), and mostly too high, where guessing mid-gap is 26% off. Any that it didn't find in the gap (2) count as at its edge. That missed our pass mark, since it lacked over a fifth of the levels. It gave no value for 1 more. The tests of the method as it's run here weren't blind: the calculation, and our rules for which values count, were refined after results on those cases had been seen, though nothing was fitted to them."}, "values": {"host_band_gap_eV": 4.09, "stable_charges": [3, 1, -1], "transition_levels": [{"charges": "+3/+1", "above_valence_band_eV": 2.82, "below_conduction_band_eV": 1.28}, {"charges": "+1/-1", "above_valence_band_eV": 3.69, "below_conduction_band_eV": 0.4}]}}}, "agreement": "The functionals r²SCAN, HSE06 and DD-RSH-CAM agree that this defect can turn positive (a donor level) or negative (an acceptor level), and that it is stable at a charge of +3, +1 and −1. A level counts here however deep it is, and needn't dope the crystal. Of the levels that can be compared, (+3/+1) differs most: r²SCAN, HSE06 and DD-RSH-CAM put it 63%, 66% and 69% of the way up their gaps, and differ by 6% of the gap. These results aren't independent: they share the structures that were supplied, the hybrids otherwise start from r²SCAN's structures and spins, or from each other's, and try no other charge, and r²SCAN takes HSE06's band edges.", "formation_energy_from_the_elements_in_mid_gap": {"about": "The guest comes from its element at 0 K, and any atom that it replaces returns to its own, so no compound limits their chemical potentials. The Fermi level is in the middle of HSE06's gap, and each method has its own lowest charge there. The elements have r²SCAN's structures and magnetic orders in each method, but for weak moments and moves worth under 0.05 eV, and any change that r²SCAN found in a larger supercell is added in each. Unless it's noted otherwise, the r²SCAN and rev-vdW-DF2 values are VASP's, shifted by our DFT code's difference from it on single points in r²SCAN. The HSE06 value comes from the same code and supercells as its levels, with no dispersion forces. The rev-vdW-DF2 value comes from single points in VASP on r²SCAN's structures and spins, at each charge within 0.5 eV of the lowest in r²SCAN. HSE06's and rev-vdW-DF2's formation energies haven't been checked against measurements.", "r²SCAN": {"program": "VASP, shifted towards our DFT code", "charge": 3, "energy_eV": 2.04}, "HSE06": {"program": "our DFT code", "charge": 3, "energy_eV": 2.03, "by_charge_with_fermi_level_at_valence_band_top_eV": {"+3": -3.04, "+1": 1.43, "−1": 7.72}}, "rev-vdW-DF2": {"program": "VASP, shifted towards our DFT code", "charge": 3, "energy_eV": 2.16}, "agreement": {"on_the_sign": "they agree", "spread_eV": 0.13, "spread_as_percent_of_the_mean_size": 6}}, "explaining_quantities": {"about": "These are for the first supercell, and the charges that came out stable, except those whose energy is only an estimate. Each functional relaxes from the last one's structure, and stops once it's predicted to gain under 8 meV more (16 in r²SCAN, after its first step), so distances may be a few hundredths of an Å off its own minimum, or still the last one's. One k-point can split bonds that should be equal, by as much as 6% for a soft centre in a narrow gap, and so a splitting of that size doesn't show a real distortion. A guest's move off its site may be false too. Orbitals are Kohn–Sham ones at the supercell's one k-point, which misses the band edges, and count from that functional's own valence-band top with no correction for the cell's charge, so they aren't transition levels. The nearest atoms needn't all be bonded.", "host_band_edges_on_r²SCAN's_structure_with_the_mean_potentials_aligned": {"r²SCAN": {"valence_band_top_eV": 0.0, "conduction_band_bottom_eV": 2.7}, "HSE06": {"valence_band_top_eV": -0.45, "conduction_band_bottom_eV": 2.92}}, "host_static_permittivity_in_r²SCAN_principal_values": [8.5, 8.5, 8.5], "r²SCAN": {"moments_and_shares": "within VASP's atomic spheres", "by_charge": {"+3": {"nearest_atoms_Å": {"S": [2.26, 2.27, 2.27, 2.27]}, "largest_move_of_a_host_atom_Å": 4.7, "the_cell's_moment_μB": 0, "highest_filled_orbital": {"eV": -0.16, "percent_on_the_guest": 0}, "lowest_empty_orbital": {"eV": 3.01, "percent_on_the_guest": 0}}, "+1": {"nearest_atoms_Å": {"S": [2.36, 2.38, 2.38, 2.41], "Zn": [2.38]}, "largest_move_of_a_host_atom_Å": 2.8, "the_cell's_moment_μB": 0, "highest_filled_orbital": {"eV": 1.52, "percent_on_the_guest": 7}, "lowest_empty_orbital": {"eV": 3.45, "percent_on_the_guest": 5}}, "-1": {"nearest_atoms_Å": {"S": [2.3, 2.34, 2.36, 2.75], "Zn": [2.43]}, "largest_move_of_a_host_atom_Å": 3.09, "the_cell's_moment_μB": 0, "highest_filled_orbital": {"eV": 1.67, "percent_on_the_guest": 3}, "lowest_empty_orbital": {"eV": 3.58, "percent_on_the_guest": 2}}}}, "HSE06": {"moments_and_shares": "Hirshfeld's and Voronoi's, in our DFT code", "by_charge": {"+3": {"nearest_atoms_Å": {"S": [2.26, 2.27, 2.27, 2.27]}, "largest_move_of_a_host_atom_Å": 4.7, "the_cell's_moment_μB": 0, "highest_filled_orbital": {"eV": -0.19, "percent_on_the_guest": 0}, "lowest_empty_orbital": {"eV": 3.77, "percent_on_the_guest": 0}}, "+1": {"nearest_atoms_Å": {"S": [2.36, 2.38, 2.38, 2.41], "Zn": [2.39]}, "largest_move_of_a_host_atom_Å": 2.83, "the_cell's_moment_μB": 0, "highest_filled_orbital": {"eV": 1.84, "percent_on_the_guest": 14}, "lowest_empty_orbital": {"eV": 4.18, "percent_on_the_guest": 5}}, "-1": {"nearest_atoms_Å": {"S": [2.3, 2.34, 2.35, 2.72], "Zn": [2.44]}, "largest_move_of_a_host_atom_Å": 3.12, "the_cell's_moment_μB": 0, "highest_filled_orbital": {"eV": 1.94, "percent_on_the_guest": 6}, "lowest_empty_orbital": {"eV": 4.28, "percent_on_the_guest": 3}}}}, "DD-RSH-CAM": {"moments_and_shares": "Hirshfeld's and Voronoi's, in our DFT code", "by_charge": {"+3": {"nearest_atoms_Å": {"S": [2.25, 2.26, 2.26, 2.26]}, "largest_move_of_a_host_atom_Å": 4.69, "the_cell's_moment_μB": 0, "highest_filled_orbital": {"eV": -0.2, "percent_on_the_guest": 0}, "lowest_empty_orbital": {"eV": 4.56, "percent_on_the_guest": 0}}, "+1": {"nearest_atoms_Å": {"S": [2.35, 2.37, 2.37, 2.38], "Zn": [2.39]}, "largest_move_of_a_host_atom_Å": 2.84, "the_cell's_moment_μB": 0, "highest_filled_orbital": {"eV": 2.16, "percent_on_the_guest": 15}, "lowest_empty_orbital": {"eV": 4.93, "percent_on_the_guest": 4}}, "-1": {"nearest_atoms_Å": {"S": [2.29, 2.33, 2.34, 2.69], "Zn": [2.47]}, "largest_move_of_a_host_atom_Å": 3.13, "the_cell's_moment_μB": 0, "highest_filled_orbital": {"eV": 2.25, "percent_on_the_guest": 7}, "lowest_empty_orbital": {"eV": 5.03, "percent_on_the_guest": 3}}}}}, "structure": {"host": {"relaxed_in": "r²SCAN", "relaxed_by": "our DFT code", "cell": {"a": 5.39}, "sites": [["Zn", "4a", 0, 0, 0], ["S", "4c", 0.25, 0.25, 0.25]], "starting_structure": "a measured one from the Crystallography Open Database"}, "defect_in_r²SCAN": {"supercell_vectors_Å": [[-8.085, 0.0, 8.085], [0.0, 8.085, 8.085], [-8.085, 8.085, 0.0]], "the_16_nearest_atoms_from_the_guest_by_charge_Å": {"+3": [["S", -1.3, 1.3, -1.3], ["S", 1.31, 1.32, 1.3], ["S", -1.32, -1.31, 1.3], ["S", 1.3, -1.31, -1.32], ["Zn", -2.69, -0.02, -2.69], ["Zn", 0.03, 2.7, -2.69], ["Zn", -2.7, 2.7, 0.03], ["Zn", 2.71, -2.71, -0.13], ["Zn", -0.14, -2.7, 2.72], ["Zn", 2.71, 0.14, 2.72], ["Zn", 0.0, -2.73, -2.72], ["Zn", -2.72, -2.73, 0.0], ["Zn", -2.72, 0.01, 2.73], ["Zn", 0.0, 2.72, 2.73], ["Zn", 2.73, 0.01, -2.72], ["Zn", 2.73, 2.73, 0.0]], "+1": [["S", 1.11, 1.77, 1.11], ["Zn", 1.35, -1.41, 1.35], ["S", 1.14, -1.12, -1.76], ["S", -1.76, -1.12, 1.14], ["S", -1.4, 1.38, -1.4], ["Zn", 2.5, 0.47, 2.48], ["Zn", -0.5, -2.52, 2.56], ["Zn", 2.56, -2.52, -0.51], ["Zn", -0.27, -2.48, -3.01], ["Zn", -3.02, -2.48, -0.27], ["Zn", 2.48, 3.01, -0.29], ["Zn", -0.29, 3.02, 2.49], ["Zn", -3.02, 0.28, 2.49], ["Zn", 2.48, 0.28, -3.03], ["Zn", -0.19, 2.83, -2.83], ["Zn", -2.84, 2.83, -0.19]], "-1": [["S", 2.12, 0.76, 0.5], ["S", -1.11, 0.96, -1.82], ["S", -1.18, -1.86, 0.86], ["Zn", -0.83, 1.42, 1.79], ["S", 1.45, -1.61, -1.69], ["Zn", 1.47, 1.69, 2.57], ["Zn", -2.46, 2.37, -0.44], ["Zn", -2.65, -0.55, 2.19], ["Zn", 3.06, -0.54, 2.24], ["Zn", 0.22, -3.17, 2.2], ["S", -1.1, 3.64, 0.95], ["Zn", 0.23, 2.33, -3.2], ["Zn", 3.07, 2.46, -0.64], ["Zn", -2.48, -3.12, -0.57], ["Zn", -2.46, -0.39, -3.18], ["S", -3.86, 0.93, 0.82]]}}}, "notes": {"on all the methods": ["Charges from +3 to −1 were calculated, in a supercell of 54 atoms whose images lie 11.4 Å apart. There, at one mean-value k-point, away from Γ, VASP relaxed 130 defect structures with PBEsol, and then, with r²SCAN, the best at each charge that the defect held. A relaxation stops, often at its first step in the second functional, once it is predicted to gain under 4 meV more in the first or 8 meV in the second (16 after its first step), and that gain is counted. One that runs out of steps may have up to 50 meV left. The size correction (after Kumagai and Oba) uses a static permittivity of 8.5. Of the structures in PBEsol, 96 began from random places, at charges of +3, +1, 0 and −1. An earlier best structure at each such charge was also relaxed further in PBEsol, towards a tolerance of 0.2 meV. Where PBEsol left other forms near the best there, the lowest few were relaxed in r²SCAN too. Last, nine in PBEsol began from the best structure of a nearby charge, which led to a lower state at a charge of +2. That stage, with its finds carried to nearby charges, lowered the first supercell's own state by 0.45 eV at +3 and 0.63 eV at +2. After all that, two more structures were supplied, since earlier runs suggested a lower state or a further stable charge. At +3 there was one that this study's own search had found and set aside, since atoms that it pushes outwards end in the far half of the first supercell. At −1 there was one that we had reached by relaxations, at this charge or others, from a starting structure with the guest in a host atom's place and that atom beside it. Each was relaxed in r²SCAN in the first supercell and, if it was sound there, in the larger one, which decides. That lowered r²SCAN's own state by 0.35 eV at +3 and 0.26 eV at −1. Each form that we had reached so was also tried in PBEsol at any nearby charge where it seemed promising, and only the best were supplied. A form that had been set aside was also relaxed in PBEsol at any nearby charges that the defect held, and was supplied there only if it then seemed likely to win. At +3 one Zn that has left its site ends 4.7 Å from the defect's centre in the first supercell. Such a form may be two defects that would part further in a crystal, and the size correction takes its charge as one point, so its energy is less sure than usual.", "But for what was supplied, only its likeliest places and some random ones were calculated, so a lower one may have been missed.", "A guest that takes a host atom's site, and leaves that atom between the others, can count as this defect too, but the search often misses such forms. The values aren't compared with those of the two as separate defects, which may cost less.", "At a charge of +3, +1 and −1 it has in effect taken one Zn's site in the first supercell, so the atom without a site is the host's.", "Only the nearest neighbours are listed, so longer bonds may be left out.", "Every value leaves out spin–orbit coupling, which in r²SCAN narrows the host's gap by 0.02 eV (1%).", "The host was relaxed with its symmetry kept. On a coarser k-mesh that both codes took, VASP's gap with the supercell's PAW files differs from our DFT code's in HSE06 by −0.023 eV (−0.7%), and in DD-RSH-CAM by −0.018 eV (−0.4%).", "DD-RSH-CAM's share of exact exchange comes from the electronic permittivity in r²SCAN, and wasn't made self-consistent. Fitted to the screening in the random-phase approximation on r²SCAN's bands, its inverse range is 1.30 Å⁻¹.", "The search can still miss a lower structure. In 91 settled defects of a random sample, twelve further random starting structures at each charge that they held lowered the least energy at some Fermi level by over 0.1 eV in 11, in r²SCAN's first supercell. The median of those falls was 0.4 eV (17% of the gap), and the largest 1.9 eV. Counting unstable charges too, 27 of 424 states fell by over 0.1 eV. This record's search had one more round than was tested there, and how often that still misses a structure wasn't measured.", "At a charge of +3, the search's last stage replaced its earlier state, for a gain of under 0.5 eV. That earlier state could still be the lower in a larger supercell or a hybrid.", "To scale any error here, 0.1 eV is 3% of this crystal's gap in HSE06. The tests and other runs of ours that the methods' notes cite mostly used earlier builds of the programs."], "on r²SCAN": ["Aligned by the mean electrostatic potential, HSE06's valence-band top lies 0.45 eV below r²SCAN's, and its conduction-band bottom 0.22 eV above r²SCAN's, whose gap is 2.70 eV with the supercell's settings. Unless it is said below, a deep level stays put while those edges move, so its depth changes by that edge's shift.", "With r²SCAN, VASP also relaxed the states that are stable or nearly so in a larger supercell, of 128 atoms whose images lie 15.2 Å apart, and corrected them likewise. That changed their energies by −0.01 eV at +3, +0.07 eV at +2, +0.02 eV at +1, −0.01 eV at 0 and −0.07 eV at −1. The results include those changes, while the structures and the relaxation that follows a capture are the first cell's. Any other charge takes the change of the nearest one that was repeated. Counting from the valence-band top, the first cell alone gave (+3/+1) at 2.10 eV; (+1/−1) at 3.10 eV.", "The level (+3/+1) takes more than one electron at once (negative U), and there the charge +2 lies 0.38 eV higher. The level (+1/−1) takes more than one electron at once (negative U), and there the charge 0 lies 0.28 eV higher by a hydrogen-like estimate.", "At a charge of +3, it has 4 S at 2.27 Å, and one Zn atom has moved 4.7 Å away from it. At a charge of +1, it has 4 S at 2.36 to 2.41 Å and 1 Zn at 2.38 Å, and one Zn atom has moved 2.8 Å away from it. At a charge of −1, it has 4 S at 2.30 to 2.75 Å and 1 Zn at 2.43 Å, and one Zn atom has moved 3.1 Å off its site.", "From its element at 0 K, whatever else that would form, it costs 0.28 eV less.", "At a charge of +1 the defect can capture a hole from the valence-band top, which frees 1.74 eV. The atoms then move, by 2.1 amu^½ Å in mass-weighted distance, and give 0.61 eV to phonons, so the emission peaks at 1.13 eV. Of that relaxation, 0.15 eV is the correction for the cell's size, mostly for the ions' polarisation beyond it. The motion and its forces are only those within the cell. By the forces that set off that motion, the phonons' mean energy is 40 meV, and so the Huang–Rhys factor is 15. That makes the band 0.37 eV wide at half its height in the cold, and 0.46 eV at 300 K. The two states' parabolas cross 0.52 eV up, which is the classical barrier to capture without light. Any error in HSE06's gap passes into these energies. This capture is at the level (+2/+1), 1.74 eV above the valence-band top and 1.64 eV below the conduction-band bottom. That isn't among the levels above, since the state at a charge of +2 misses being stable by 0.38 eV where it comes nearest. In that state, with one unpaired electron and 41% of the atoms' spin on one Zn, it has 4 S at 2.32 Å and 1 Zn at 2.63 Å, and one Zn atom has moved 2.9 Å away from it. Stiff modes rule the phonons' mean energy, so the Huang–Rhys factor is a lower bound. In our tests of an earlier version of this method in GaN, emission peaks were 0.15 to 0.9 eV too low, or 4 to 26% of its gap.", "With the Fermi level less than 0.92 eV above the valence-band top its energy is below zero, so it would form until it had pushed the Fermi level back.", "The size correction reaches 2.1 eV in the first supercell, so the energy at a charge of +3 is less sure. HSE06 often makes so wide a gap too narrow, by a few tenths of an eV or, in the widest, by over 2 eV, so levels may lie further from one edge or both than is given, and one just inside the true gap may be missed. The edges' error also passes into the formation energies of charged states, and of those with a shallow or localised carrier.", "The chemical potentials rest on energies at 0 K in r²SCAN, by our DFT code, of the elements, the host and any competing phases, each relaxed within its symmetry and searched for lower magnetic states in small cells. Those phases were picked from lists of known and predicted crystals by earlier calculations and learned potentials' estimates, so one may have been missed. Unmeasured cells that seem to be only the host with a little of the guest weren't counted."], "on HSE06": ["Our DFT code then relaxed the perfect cell and seven of the defect's structures in HSE06, on the same lattice. The perfect cell's atoms hardly moved. The valence-band top is the perfect cell's highest level, moved by HSE06's step from its k-point to the true top, and the gap of 3.4 eV is HSE06's by our DFT code.", "At each structure's end our DFT code searched for a lower electronic state, with the net spin free. The atoms were held in that search, so it can miss a state that is lower only once they have moved. For the states that count it found none more than 0.03 eV lower.", "Last, this hybrid relaxed the defect straight from each supplied structure. At +3 and −1 that gave the state that counts, whose gain on relaxing is from there.", "With r²SCAN, VASP also relaxed the states that are stable or nearly so in a larger supercell, of 128 atoms whose images lie 15.2 Å apart, and corrected them likewise. That changed their energies by −0.01 eV at +3, +0.07 eV at +2, +0.02 eV at +1, −0.01 eV at 0 and −0.07 eV at −1. HSE06 wasn't run in that cell, and its energies at those charges are given the same changes. Any other charge takes the change of the nearest one that was repeated.", "As the Fermi level rises through the gap, the defect's charge goes from +3 to +1, then −1. (+3/+1) lies 2.23 eV above the valence-band top and 1.14 eV below the conduction-band bottom. It takes more than one electron at once (negative U), and there the charge +2 lies 0.44 eV higher. (+1/−1) lies 3.14 eV above the valence-band top and 0.24 eV below the conduction-band bottom. It takes more than one electron at once (negative U), and there the charge 0 lies 0.20 eV higher by a hydrogen-like estimate.", "Counting from the valence-band top, the study from r²SCAN's energies, in the same gap, has (+3/+1) at 2.12 eV; (+1/−1) at 3.06 eV.", "At a charge of +3, it has 4 S at 2.27 Å, and one Zn atom has moved 4.7 Å away from it. At a charge of +1, it has 4 S at 2.36 to 2.41 Å and 1 Zn at 2.39 Å, and one Zn atom has moved 2.8 Å away from it. At a charge of −1, it has 4 S at 2.30 to 2.72 Å and 1 Zn at 2.44 Å, and one Zn atom has moved 3.1 Å off its site.", "The defect's own relaxation in HSE06 gained 0.02 eV at +3, 0.01 eV at +2, 0.01 eV at +1, 0.02 eV at 0 and 0.02 eV at −1.", "The following capture's numbers are only for information, and aren't settled, since one of its two states isn't counted as stable. At a charge of +1 the defect can capture a hole from the valence-band top, which frees 1.80 eV. The atoms then move, by 2.1 amu^½ Å in mass-weighted distance, and give 0.58 eV to phonons, so the emission peaks at 1.21 eV. Of that relaxation, 0.13 eV is the correction for the cell's size, mostly for the ions' polarisation beyond it. The motion and its forces are only those within the cell. By the forces that set off that motion, the phonons' mean energy is 41 meV, and so the Huang–Rhys factor is 14. That makes the band 0.37 eV wide at half its height in the cold, and 0.45 eV at 300 K. The two states' parabolas cross 0.63 eV up, which is the classical barrier to capture without light. Any error in HSE06's gap passes into these energies. This capture is at the level (+2/+1), 1.80 eV above the valence-band top and 1.58 eV below the conduction-band bottom. That isn't among the levels above, since the state at a charge of +2 misses being stable by 0.44 eV where it comes nearest. In that state, with one unpaired electron and 32% of the atoms' spin on one Zn, it has 4 S at 2.32 Å and 1 Zn at 2.64 Å, and one Zn atom has moved 2.9 Å away from it.", "HSE06 often makes so wide a gap too narrow, by a few tenths of an eV or, in the widest, by over 2 eV, so levels may lie further from one edge or both than is given, and one just inside the true gap may be missed."], "on DD-RSH-CAM": ["Our DFT code then relaxed the perfect cell and seven of the defect's structures in DD-RSH-CAM, on the same lattice. The perfect cell's atoms hardly moved. The valence-band top is the perfect cell's highest level, moved by DD-RSH-CAM's step from its k-point to the true top, and the gap of 4.1 eV is DD-RSH-CAM's by our DFT code. DD-RSH-CAM's share of exact exchange falls from 100% at short range to 18% at long range, which is the inverse of the crystal's electronic permittivity, and is half way between at 0.4 Å.", "At each structure's end our DFT code searched for a lower electronic state, with the net spin free. The atoms were held in that search, so it can miss a state that is lower only once they have moved. For the states that count it found none more than 0.03 eV lower.", "Last, this hybrid relaxed the defect straight from each supplied structure. At +3 and −1 that gave the state that counts, whose gain on relaxing is from there.", "With r²SCAN, VASP also relaxed the states that are stable or nearly so in a larger supercell, of 128 atoms whose images lie 15.2 Å apart, and corrected them likewise. That changed their energies by −0.01 eV at +3, +0.07 eV at +2, +0.02 eV at +1, −0.01 eV at 0 and −0.07 eV at −1. DD-RSH-CAM wasn't run in that cell, and its energies at those charges are given the same changes. Any other charge takes the change of the nearest one that was repeated.", "As the Fermi level rises through the gap, the defect's charge goes from +3 to +1, then −1. (+3/+1) lies 2.82 eV above the valence-band top and 1.28 eV below the conduction-band bottom. It takes more than one electron at once (negative U), and there the charge +2 lies 0.45 eV higher. (+1/−1) lies 3.69 eV above the valence-band top and 0.40 eV below the conduction-band bottom. It takes more than one electron at once (negative U), and there the charge 0 lies 0.27 eV higher.", "Counting from the valence-band top, the study from r²SCAN's energies, in HSE06's gap of 3.4 eV, has (+3/+1) at 2.12 eV; (+1/−1) at 3.06 eV. That puts (+3/+1) 1.26 eV and (+1/−1) 0.32 eV below HSE06's conduction-band bottom.", "At a charge of +3, it has 4 S at 2.26 Å, and one Zn atom has moved 4.7 Å away from it. At a charge of +1, it has 4 S at 2.35 to 2.38 Å and 1 Zn at 2.39 Å, and one Zn atom has moved 2.8 Å away from it. At a charge of −1, it has 4 S at 2.29 to 2.69 Å and 1 Zn at 2.47 Å, and one Zn atom has moved 3.1 Å off its site.", "The defect's own relaxation in DD-RSH-CAM gained 0.05 eV at +3, 0.03 eV at +2, 0.04 eV at +1, 0.06 eV at 0 and 0.07 eV at −1.", "The following capture's numbers are only for information, and aren't settled, since one of its two states isn't counted as stable. At a charge of +1 the defect can capture a hole from the valence-band top, which frees 2.37 eV. The atoms then move, by 2.2 amu^½ Å in mass-weighted distance, and give 0.61 eV to phonons, so the emission peaks at 1.75 eV. Of that relaxation, 0.14 eV is the correction for the cell's size, mostly for the ions' polarisation beyond it. The motion and its forces are only those within the cell. By the forces that set off that motion, the phonons' mean energy is 42 meV, and so the Huang–Rhys factor is 15. That makes the band 0.38 eV wide at half its height in the cold, and 0.46 eV at 300 K. The two states' parabolas cross 1.3 eV up, which is the classical barrier to capture without light. Any error in DD-RSH-CAM's gap passes into these energies. This capture is at the level (+2/+1), 2.37 eV above the valence-band top and 1.73 eV below the conduction-band bottom. That isn't among the levels above, since the state at a charge of +2 misses being stable by 0.45 eV where it comes nearest. In that state, with one unpaired electron and 31% of the atoms' spin on one Zn, it has 4 S at 2.30 Å and 1 Zn at 2.62 Å, and one Zn atom has moved 2.9 Å away from it."]}, "run_times": ["HSE06 single point, with a search for lower states, in our DFT code, 2 runs (54 to 55 atoms): 113 to 116 s each on 8 vCPUs (AMD EPYC).", "HSE06 relaxation, with a search for lower states, in our DFT code, 7 runs (54 to 55 atoms): 53 to 311 s each on 8 vCPUs (AMD EPYC, Intel Xeon).", "HSE06 band edges of the host in our DFT code (2 atoms): 4 s on 16 vCPUs (AMD EPYC).", "DD-RSH-CAM single point, with a search for lower states, in our DFT code, 2 runs (54 to 55 atoms): 165 to 205 s each on 8 vCPUs (AMD EPYC, Intel Xeon).", "DD-RSH-CAM relaxation, with a search for lower states, in our DFT code, 7 runs (54 to 55 atoms): 70 to 594 s each on 8 vCPUs (AMD EPYC, Intel Xeon).", "DD-RSH-CAM band edges of the host in our DFT code (2 atoms): 7 s on 16 vCPUs (AMD EPYC).", "HSE06 relaxation, with a search for lower states, in our DFT code (55 atoms): 12 s on one H100.", "DD-RSH-CAM relaxation, with a search for lower states, in our DFT code (55 atoms): 17 s on one H100.", "HSE06 single point of a reference in our DFT code (1 atoms): 11 s on 8 vCPUs (AMD EPYC).", "r²SCAN single point, with a search for lower states, in our DFT code, 4 runs (54 to 55 atoms): 47 to 119 s each on 8 vCPUs (AMD EPYC, Intel Xeon).", "r²SCAN single point of a reference in our DFT code (1 atoms): 7 s on 8 vCPUs (Intel Xeon).", "G₀W₀ of the host in our DFT code (2 atoms): 7 s on 16 vCPUs (AMD EPYC).", "G₀W₀ of a doped supercell in our DFT code, 2 runs (55 atoms): 53 to 77 s each on 16 vCPUs (AMD EPYC, AMD EPYC 9755)."]}